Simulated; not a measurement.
{"title": "H₂O breaking the last Si–N back bond of (*N)Si(OH)₃, with NH₃ as the proton's relay, on β-Si₃N₄(0001) with 6.0 NH₂ and 6.0 NH per nm² (after 2 H₂O)", "sort": "cleavage of the last back bond", "process": "chemical etching, by neutral molecules or atoms in a vacuum, with no ions, light or solvent", "equation": "(*N)Si(OH)₃ + H₂O(g) + NH₃(g) → *NH + NH₃(g) + Si(OH)₄(g)", "notation": "A star marks an atom that is bound to the rest of the solid, a dot a dangling bond, and (g) one molecule or atom in the gas.", "surface": "β-Si₃N₄(0001) with 6.0 NH₂ and 6.0 NH per nm². On the reacting Si atom, OH took the place of NH₂. The surface had already been through (*N)₂(*NH)Si(OH) + H₂O(g) → (*N)₂Si(OH)₂···*NH₂. Then came (*N)₂Si(OH)₂ + H₂O(g) → (*N)Si(OH)₃ + *NH. Each earlier step gave the lowest such product that a search found, whatever its barrier.", "molecules": ["H₂O, water", "NH₃, ammonia"], "series": [{"series": "A molecule breaks one of a surface atom's bonds (the etchant: H₂O; the surface: β-Si₃N₄(0001) with 6.0 NH₂ and 6.0 NH per nm²; the site: 1; the bond: to *N (a back bond); the atom's end groups: (OH)₃; the atom's bonds to the solid: 1; the earlier steps: 2 × H₂O)", "what_changes": "the proton's relay", "here": "NH₃"}, {"series": "A molecule breaks one of a surface atom's bonds (the etchant: H₂O; the proton's relay: NH₃; the atom's end groups: (OH)₃; the atom's bonds to the solid: 1; the earlier steps: 2 × H₂O; the kind of bond: one to the solid)", "what_changes": "the surface and its site", "here": "β-Si₃N₄(0001) with 6.0 NH₂ and 6.0 NH per nm²; site 1; (*N)Si(OH)₃; bond to *N (a back bond)"}, {"series": "A molecule breaks one of a surface atom's bonds (the etchant: H₂O; the proton's relay: NH₃; the surface: β-Si₃N₄(0001) with 6.0 NH₂ and 6.0 NH per nm²; the site: 1; the atom's end groups at first: (OH); the kind of bond: one to the solid; the earlier steps' gas: H₂O)", "what_changes": "the number of earlier steps on that atom, and where an atom has unlike bonds the one that breaks", "here": "2, (*N)Si(OH)₃, bond to *N (a back bond)"}], "method": {"slab": "The slab was cut from the bulk crystal, with five atomic planes. Its lowest layers are held at the bulk's places, and their cut bonds are capped with H. Its top was annealed with the learned potential PET-MAD-S 1.6, and r²SCAN+rVV10 then chose among several forms. For this record DFT relaxed all but the 60 held atoms of the slab's 164 (Si₄₅N₆₈H₄₈O₃), in a periodic cell of 13.16 by 13.16 Å at 120° (1.50 nm²) that is 22.5 Å high.", "dft": "Plane-wave PAW DFT in our DFT code, with a cutoff of 540 eV (around which the plane waves fade out), the Γ point alone, Gaussian smearing of 0.01 eV and a dipole correction. Each gas is one molecule in a box, at the same cutoff. Structures were converged on r²SCAN+rVV10's own forces, to 0.03 eV/Å unless a doubt says otherwise, by our optimiser, in which a learned potential only chooses the next point. Each energy is then a single point with a search for lower electronic states, magnetic ones included. The values in HSE06-D3(BJ), rev-vdW-DF2, RPBE and ωB97M-V are such single points on r²SCAN+rVV10's structures, and not those methods' own minima or saddles. RPBE has no dispersion term, so can put a state that dispersion binds, as it does a large adsorbed molecule, far too high. VASP 6.6.1 repeated r²SCAN+rVV10's single points, with its own PAW datasets and a cutoff of 600 eV.", "search": "Paths were searched with the potential PET-MAD (PET-MAD-S 1.6, learned from r²SCAN without spin), with D3(BJ) added. From 1 choice of reacting atoms it relaxed 240 poses with the bonds half made, tried to climb from 5 of them to saddles, and drove the bonds from 78 other starts, and found 0 paths. A path, or another reaction altogether, may exist. Beside those counts, a second search from 24 new starts, with another learned potential, offered DFT no further path. The lowest product was also sought by a second search, from new starts.", "zero_point_terms": "They are harmonic, from the vibrations of 17 atoms at and around the reacting bonds, with all the others held.", "warnings": "The optimiser's points go through the program's interface for dynamics, which can warn of a trajectory's energy whenever the search jumps to an unrelated structure. A real change of electronic state at a given structure shows against its single point, and is then listed as a doubt."}, "known_errors": ["Where 17 saddles from the same search were set against experiments, mostly for small molecules on silicon and metals, r²SCAN+rVV10's energy from the gas was off by 0.38 eV on average (70% of their mean size), and too low in 16. Against seven measured activation energies of eliminations from silanes, halodisilanes and germanes in the gas, r²SCAN+rVV10 with zero-point terms was off by 0.18 eV on average (8%), and missed our mark on the changes between like reactions (0.28 eV off, or about 100% of their mean size). On those molecules ωB97M-V (7%) and CCSD(T) (5%) met our marks. The highest step of one atom's removal didn't predict the measured activation energies of eight whole etches of Si and SiO₂, and missed our mark. Three of those, all by halogens or their atoms, had a stage for which no path to a stable product was found, and the other five were off by 0.8 eV on average (about 80%).", "In a random 44 steps with a whole barrier, a harder search from another seed moved that by a mean 0.04 eV (3%), and lowered no highest saddle by over 0.05 eV, but in two it found only a barrier 0.3 or 0.5 eV (5 or 48%) higher. Of eight with a partial or stray path, it lowered one by 1.05 eV (75% of those barriers' mean). Of 11 with no barrier, it gave a saddle in one. ", "Energies are electronic ones, extrapolated to no smearing, with no zero-point, thermal or entropy terms and no spin–orbit coupling. They hold for this slab and coverage, and the slab's size wasn't varied for this case.", "A surface that earlier steps prepared may not be in its lowest form. "], "doubts": ["The crystal's own narrow channels run straight through the slab, to its held back."], "reacting_bonds": {"mechanism_searched": "The reacting Si atom gains OH, and the N atom from which it parts gains H. The proton goes by way of NH₃, which takes it and gives up one of its own.", "where_the_product's_search_began": "by a relay", "bonds_to_form": ["Si85–O165", "N168–H166", "N94–H169"], "bonds_to_break": ["O165–H166", "N168–H169", "Si85–N94"]}, "outcome": "No path for this step was found, so the barrier is unknown. The search ended thus: “The search with the potential found no path.” The product is the lowest that a separate search with the potential found, relaxed by DFT.", "values": [{"quantity": "barrier", "definition": "No path was found.", "eV": null}, {"quantity": "reaction energy", "definition": "The energy of the products apart less that of the reactants apart. It's negative where the step releases energy.", "eV": {"r²SCAN+rVV10": -0.1, "HSE06-D3(BJ)": 0.0, "rev-vdW-DF2": -0.1, "RPBE": -0.89, "ωB97M-V": -0.08, "r²SCAN+rVV10 in VASP": -0.07}, "agreement": "The slab's 4 methods with dispersion span 0.10 eV. RPBE, without dispersion, has the same sign as r²SCAN+rVV10.", "zero_point_term_to_add_eV": {"r²SCAN+rVV10": 0.04}}], "states": {"about": "All of these are r²SCAN+rVV10's, unless a key names another method. An atom's number is its place in the cell, and a bonded neighbour is any atom within about 1.3 times the sum of the covalent radii, which at a saddle can be a mere contact. Stiff vibrations are the harmonic ones above 1300 cm⁻¹, of the atoms around the reacting bonds alone. A slab's gap and edges are those of the whole thin slab at its k-points, surface states and underside included, so they aren't the material's own. Where a molecule has no bound empty level, its LUMO is a state of its box. The dipole is the whole cell's, and is positive where its positive end is on top.", "in_order": [{"state": "the surface before the step", "is": "a minimum", "lengths_Å": {"Si85–N94": 1.73}, "stiff_vibrations_per_cm": [3187, 3507, 3861], "bonded_neighbours_Å": {"Si85": "O159 1.63, O162 1.63, O157 1.66, N94 1.73", "N94": "Si85 1.73, Si91 1.75, Si88 1.77"}, "bader_charges_e": {"Si85": 3.29, "N94": -2.39}, "gap_eV": {"r²SCAN+rVV10": 3.99, "HSE06-D3(BJ)": 4.5}, "band_edges_from_the_vacuum_eV": {"r²SCAN+rVV10": {"highest_filled": -4.64, "lowest_empty": -0.65}, "HSE06-D3(BJ)": {"highest_filled": -5.23, "lowest_empty": -0.73}}, "dipole_e_Å": 0.45}, {"state": "the first arriving gas", "is": "a molecule of H₂O", "lengths_Å": {"O165–H166": 0.96}, "stiff_vibrations_per_cm": [1642, 3811, 3913], "bonded_neighbours_Å": {"O165": "H166 0.96, H167 0.96", "H166": "O165 0.96"}, "bader_charges_e": {"O165": -1.13, "H166": 0.57}, "homo_lumo_gap_eV": {"r²SCAN+rVV10": 7.22, "HSE06-D3(BJ)": 7.97}}, {"state": "the second arriving gas", "is": "a molecule of NH₃", "lengths_Å": {"N168–H169": 1.01}, "stiff_vibrations_per_cm": [1670, 1671, 3475, 3593, 3593], "bonded_neighbours_Å": {"N168": "H170 1.01, H169 1.01, H171 1.01", "H169": "N168 1.01"}, "bader_charges_e": {"N168": -1.05, "H169": 0.35}, "homo_lumo_gap_eV": {"r²SCAN+rVV10": 6.23, "HSE06-D3(BJ)": 6.76}}, {"state": "the surface after the step", "is": "a minimum", "lengths_Å": {"N94–H169": 1.01}, "stiff_vibrations_per_cm": [3616], "bonded_neighbours_Å": {"N94": "H169 1.01, Si91 1.71, Si88 1.72", "H169": "N94 1.01"}, "bader_charges_e": {"N94": -1.99, "H169": 0.37}, "gap_eV": {"r²SCAN+rVV10": 3.75, "HSE06-D3(BJ)": 4.24}, "band_edges_from_the_vacuum_eV": {"r²SCAN+rVV10": {"highest_filled": -4.28, "lowest_empty": -0.53}, "HSE06-D3(BJ)": {"highest_filled": -4.87, "lowest_empty": -0.63}}, "dipole_e_Å": 0.74}, {"state": "the first leaving gas", "is": "a molecule of NH₃", "lengths_Å": {"N168–H166": 1.01}, "stiff_vibrations_per_cm": [1668, 1669, 3474, 3592, 3592], "bonded_neighbours_Å": {"H166": "N168 1.01", "N168": "H166 1.01, H171 1.01, H170 1.01"}, "bader_charges_e": {"H166": 0.35, "N168": -1.05}, "homo_lumo_gap_eV": {"r²SCAN+rVV10": 6.23, "HSE06-D3(BJ)": 6.76}}, {"state": "the second leaving gas", "is": "a molecule of SiH₄O₄", "lengths_Å": {"Si85–O165": 1.63}, "stiff_vibrations_per_cm": [3884, 3885, 3887, 3888], "bonded_neighbours_Å": {"Si85": "O162 1.63, O165 1.63, O159 1.63, O157 1.63", "O165": "H167 0.96, Si85 1.63"}, "bader_charges_e": {"Si85": 3.33, "O165": -1.43}, "homo_lumo_gap_eV": {"r²SCAN+rVV10": 7.24, "HSE06-D3(BJ)": 7.96}}]}, "structures": {"about": "Positions in Å of the reacting groups and the atoms that hold them, with the vacuum along +z. The minima and saddles are r²SCAN+rVV10's. The slab is periodic in its plane, so two bonded atoms may be printed a cell apart.", "the surface before the step": "Si85 1.95 2.85 14.94; Si88 3.96 4.06 13.10; Si91 1.18 5.17 13.10; N94 2.27 3.89 13.59; O157 3.01 3.31 16.12; H158 2.95 2.78 16.92; O159 0.44 2.94 15.56; H161 0.05 3.81 15.31; O162 2.35 1.28 14.72; H164 1.95 0.62 14.12", "the surface after the step": "Si88 3.96 4.05 13.07; Si91 1.14 5.20 13.06; N94 2.27 3.95 13.36; H169 1.91 3.04 13.61"}, "run_times": ["relaxations with the learned potential PET-MAD and D3(BJ), 2 runs (158 to 164 atoms): 83 to 683 s each on 8 vCPUs (Intel Xeon).", "r²SCAN+rVV10 relaxation in our DFT code, with the learned potential PET-MAD choosing the steps, 27 runs (158 to 171 atoms): 34 to 330 s each on 16 vCPUs (AMD EPYC, AMD EPYC 9755, Intel Xeon).", "r²SCAN+rVV10 single point in our DFT code, with a search for lower electronic states, 27 runs (158 to 171 atoms): 53 to 272 s each on 16 vCPUs (AMD EPYC, Intel Xeon, Intel Xeon 6975P-C).", "search for the lowest product with the learned potential PET-MAD and D3(BJ), 5 runs (161 to 171 atoms): 407 to 1,119 s each on 16 vCPUs (AMD EPYC, Intel Xeon).", "r²SCAN+rVV10 relaxation of a molecule in our DFT code, with the learned potential PET-MAD choosing the steps, 6 runs (3 to 9 atoms): 9 to 33 s each on 8 vCPUs (AMD EPYC).", "r²SCAN+rVV10 single point of a molecule in our DFT code, with a search for lower electronic states, 6 runs (3 to 9 atoms): 13 to 35 s each on 8 vCPUs (AMD EPYC).", "search for the step's paths with the learned potential PET-MAD and D3(BJ), 2 runs (171 atoms): 18,899 to 29,292 s each on 16 vCPUs (Intel Xeon).", "starts for a second search with the learned potential PET-MAD and D3(BJ), 2 runs (171 atoms): 310 to 475 s each on 8 vCPUs (AMD EPYC, Intel Xeon).", "searches for saddles and their ends with a learned potential, and not DFT, 2 runs (171 atoms): 386 to 417 s each on one shared H100.", "single points on a second search's paths with the learned potential PET-MAD and D3(BJ) (171 atoms): 273 s on 4 vCPUs (Intel Xeon).", "r²SCAN+rVV10 search for saddles and their ends in our DFT code, with the learned potential PET-MAD choosing the steps (171 atoms): 773 s on 16 vCPUs (Intel Xeon).", "first guesses at the step's saddles with the learned potential PET-MAD and D3(BJ) (167 atoms): 552 s on 16 vCPUs (AMD EPYC).", "relaxations with a learned potential, and not DFT (158 atoms): 42 s on one shared H100.", "checks of the proposed structures with the learned potential PET-MAD and D3(BJ) (167 atoms): 92 s on 8 vCPUs (Intel Xeon).", "rev-vdW-DF2 single point of a molecule in our DFT code, with a search for lower electronic states, 4 runs (3 to 9 atoms): 9 to 15 s each on 8 vCPUs (AMD EPYC).", "RPBE single point of a molecule in our DFT code, with a search for lower electronic states, 4 runs (3 to 9 atoms): 6 to 11 s each on 8 vCPUs (AMD EPYC).", "HSE06-D3(BJ) single point of a molecule in our DFT code, with a search for lower electronic states, 4 runs (3 to 9 atoms): 11 to 20 s each on 8 vCPUs (AMD EPYC).", "ωB97M-V single point of a molecule in our DFT code, with a search for lower electronic states, 4 runs (3 to 9 atoms): 30 to 53 s each on 8 vCPUs (AMD EPYC).", "rev-vdW-DF2 single point in our DFT code, with a search for lower electronic states, 5 runs (158 to 171 atoms): 46 to 72 s each on 16 vCPUs (AMD EPYC, Intel Xeon, Intel Xeon 6975P-C).", "RPBE single point in our DFT code, with a search for lower electronic states, 5 runs (158 to 171 atoms): 22 to 53 s each on 16 vCPUs (AMD EPYC, AMD EPYC 9755, Intel Xeon).", "HSE06-D3(BJ) single point in our DFT code, with a search for lower electronic states, 5 runs (158 to 171 atoms): 14 to 24 s each on one H100.", "ωB97M-V single point in our DFT code, with a search for lower electronic states, 5 runs (158 to 171 atoms): 24 to 28 s each on one H100.", "r²SCAN+rVV10 force constants by finite differences in our DFT code, 5 runs (158 to 171 atoms): 152 to 1,863 s each on 16 vCPUs (AMD EPYC, Intel Xeon, Intel Xeon Platinum 8488C).", "r²SCAN+rVV10 force constants by finite differences in our DFT code, 4 runs (3 to 9 atoms): 32 to 176 s each on 8 vCPUs (AMD EPYC)."]}